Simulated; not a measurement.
{"formula": "Sr2AgZn5", "space_group": "Cmcm", "property": "Bader charges", "method": {"name": "r²SCAN, with Bader's analysis of the density", "program": "our DFT code", "known_error": "In our tests on over 100 crystals, our DFT code's and VASP's mean charges of an element differed by 0.01 e in the median, and by about 0.3 e at most, in perchlorates, where our DFT code's match a calculation with all the electrons."}, "notes": ["Sites are numbered by element in the order of the structure's list, and are given only where an element's atoms differ by 0.05 e or more.", "A Bader charge is not an oxidation state: in a salt it's usually smaller, and in an alloy it also counts how the atoms share the space.", "Our own script averages the atoms' charges, and gives any maximum of the density on a bond between two like atoms of a non-metal or metalloid to those atoms.", "Electrons between the atoms, as in an electride, count as an atom's unless the density has a maximum there."], "values": {"mean_charges_e": {"Sr": 1.36, "Ag": -0.92, "Zn": -0.36}, "charges_of_unlike_sites_e": {"Sr1": 1.39, "Sr2": 1.33, "Zn1": -0.21, "Zn2": -0.4, "Zn3": -0.38}, "mean_basin_volumes_Å3": {"Sr": 19.7, "Ag": 31.5, "Zn": 20.8}}, "structure": {"cell": {"a": 4.486, "b": 16.92, "c": 9.219}, "sites": [["Sr", "4a", 0, 0, 0], ["Sr", "4c", 0, 0.2017, 0.25], ["Ag", "4c", 0, 0.5584, 0.25], ["Zn", "4c", 0, 0.3993, 0.25], ["Zn", "8f", 0, 0.1818, 0.613], ["Zn", "8f", 0, 0.343, 0.5123]], "relaxed_in": "r²SCAN", "starting_structure": "a calculated one from the Alexandria database"}, "ground_state": {"method": "r²SCAN", "program": "our DFT code", "energy_above_hull_meV_per_atom": 36, "magnetic_order": "none"}, "run_times": {"this_property": ["Our DFT code, r²SCAN single point with Bader charges (16 atoms, 270 k-points): 32 s on 16 vCPUs (AMD EPYC)."]}}